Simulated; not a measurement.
{"formula": "LiTa3O8", "space_group": "P2_1/c", "property": "refractive index and optical absorption", "method": {"name": "r²SCAN by independent particles, moved to HSE06's gap, without excitons, local fields, phonons or spin–orbit coupling", "program": "dft", "known_error": "In our tests on 54 crystals with direct gaps over 1.2 eV, it missed the refractive index measured below the gap by 3% on average, while Abbe numbers were about a quarter too high, and absorption near the edge was often only half the measured."}, "notes": ["The onsets share the error of HSE06's gap. In our tests on 35 oxides of early transition metals to which it gave over 4 eV, HSE06's gap was always wider than the measured one, mostly an edge of absorption, by 1.0 eV on average.", "Coordinates of k are in the reciprocal axes of the conventional cell.", "The remaining notes are on the crystal's structure and ground state.", "In a wide-gap oxide of Ti, V, Nb, Ta, Mo or W, the gap in r²SCAN is typically 0 to 15% below the measured edge of absorption, by our tests."], "values": {"refractive_index_at_long_wavelengths": 2.11, "electronic_permittivity": 4.46, "refractive_index_at_589_nm": 2.16, "refractive_index_at_589_nm_by_polarisation": {"at 36° from a": 2.12, "at 19° from c": 2.18, "along b": 2.19}, "birefringence_at_long_wavelengths": 0.065, "birefringence_at_589_nm": 0.07, "abbe_number": 32, "onset_of_direct_absorption_at_1_per_μm_eV": 5.4, "onset_above_band_gap_eV": 0.15, "onset_of_direct_absorption_at_10_per_μm_eV": 5.52, "direct_absorption_at_589_nm_per_μm": 0, "efficiency_of_an_ideal_solar_cell_0.5_μm_thick_by_direct_absorption_percent": 0.0}, "structure": {"cell": {"a": 7.463, "b": 5.045, "c": 15.269, "beta": 107.26}, "sites": [["Li", "4e", 0.237, 0.2438, 0.0786], ["Ta", "4e", 0.0105, 0.7405, 0.1627], ["Ta", "4e", 0.2517, 0.7431, 0.4225], ["Ta", "4e", 0.498, 0.7387, 0.1666], ["O", "4e", 0.0005, 0.0634, 0.0983], ["O", "4e", 0.0854, 0.5882, 0.7844], ["O", "4e", 0.1477, 0.0652, 0.4513], ["O", "4e", 0.2345, 0.6003, 0.1545], ["O", "4e", 0.2769, 0.085, 0.8455], ["O", "4e", 0.3544, 0.6059, 0.5392], ["O", "4e", 0.4182, 0.0669, 0.2182], ["O", "4e", 0.4605, 0.5785, 0.8985]], "relaxed_in": "r²SCAN", "starting_structure": "a calculated one from the Materials Cloud three-dimensional crystals database, as copied in the data set Massive Atomic Diversity"}, "ground_state": {"method": "r²SCAN", "program": "dft", "energy_above_hull_meV_per_atom": 0, "magnetic_order": "none"}, "notes_on_the_results": {"notes": ["Every transition is moved up by 1.07 eV, which makes the least direct gap 5.32 eV, as in HSE06. The band gap in HSE06 is 5.25 eV, and without phonons nothing is absorbed between the two.", "The transition across r²SCAN's least direct gap, at a point near k = (0, 0.14, 0), is forbidden or nearly so: its Kane energy 2|p|²/m is under 0.01 eV. The first transition at that point whose mean Kane energy is 1 eV or more lies 0.77 eV higher.", "The polarisations' onsets lie close together: their spread, from where one reaches 1 per μm to where all do, is 0.01 eV.", "Up to 12 eV, the mean ε₂, smoothed, has a peak of 7.9 at 7.1 eV."]}, "run_times": {"this_property": ["HSE06 single point with band energies (48 atoms, 12 k-points, bands at 3 k-points): 75 s on 16 vCPUs (AMD EPYC).", "r²SCAN single point with independent-particle optics, 2 runs (48 atoms, 36 k-points): 31 s (1 k-point for the optics, 136 empty bands) and 11 min (186 empty bands) on 16 vCPUs (AMD EPYC).", "Together these used 3.5 vCPU-hours."]}}